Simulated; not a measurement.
{"formula": "K2AgCl2F2", "space_group": "Cmce", "property": "effective masses", "method": {"name": "r²SCAN without spin–orbit coupling or phonons, as the bare bands' conductivity masses, averaged over each edge's carriers at 300 K", "program": "The DFT code and BoltzTraP2 26.3.1", "known_error": "We have no test on magnets, whose masses depend strongly on the functional."}, "notes": ["A carrier's mass is the harmonic mean over directions.", "The distance to the next band is the least at one k-point, among the states within 0.1 eV of the edge.", "The moments are held in their order, which a real crystal may have lost at 300 K. Another order, even of nearly the same energy, can halve or double a heavy mass.", "Values are capped at 50 mₑ. A heavier mass is only rough, and the interpolation's noise can make it far too light.", "The remaining notes are on the crystal's structure and ground state.", "r²SCAN can choose the wrong magnetic order, or give one to a crystal that really has none."], "caution": "Some of these results are doubtful; see the notes after them.", "values": {"electron_mass_mₑ": 1.8, "electron_masses_by_direction_mₑ": {"along b": 1.2, "along c": 1.2, "along a": "over 50"}, "electron_density_of_states_mass_mₑ": 11, "effective_density_of_conduction_states_at_300_K_per_cm3": 9.5e+20, "distance_to_the_next_conduction_band_of_its_spin_eV": 0.0, "hole_mass_mₑ": 2.0, "hole_masses_by_direction_mₑ": {"along b": 1.3, "along c": 1.4, "along a": "over 50"}, "hole_density_of_states_mass_mₑ": 2.8, "effective_density_of_valence_states_at_300_K_per_cm3": 1.2e+20, "distance_to_the_next_valence_band_of_its_spin_eV": 0.0}, "structure": {"cell": {"a": 15.089, "b": 6.397, "c": 6.374}, "sites": [["K", "8d", 0.3772, 0, 0], ["Ag", "4a", 0, 0, 0], ["Cl", "8d", 0.1641, 0, 0], ["F", "8f", 0, 0.2126, 0.2539]], "relaxed_in": "r²SCAN", "starting_structure": "a calculated one, made by putting other elements into a structure from the Materials Project or the Crystallography Open Database and relaxing it with the learned potential PET-OMat"}, "ground_state": {"method": "r²SCAN", "program": "dft", "energy_above_hull_meV_per_atom": 0, "magnetic_order": "antiferromagnetic", "kind_of_order_is_decided_in_this_method": false}, "notes_on_the_results": {"notes": ["Electrons: 1.19 mₑ along b, 1.20 along c and over 350 along a, with a harmonic mean of 1.79. Their density-of-states mass, with all bands and valleys, is 11.3 mₑ. At the edge's own wavevector, the next band of its spin lies 0.27 eV higher. Among the states within 0.1 eV of the edge, that vertical distance falls to zero.", "Holes: 1.33 mₑ along b, 1.35 along c and over 190 along a, with a harmonic mean of 2.01. Their density-of-states mass, with all bands and valleys, is 2.76 mₑ. At the edge's own wavevector, the next band of its spin lies 0.12 eV lower. Among the states within 0.1 eV of the edge, that vertical distance falls to zero.", "The gap of these bands, 0.58 eV, is well under HSE06's, 1.95, so their edges may be other states than the real ones, or have other shapes.", "The magnetic cell is twice as large as the crystal's primitive cell. That folds the bands, so the next band can be the same one, brought from another wavevector.", "The remaining notes are on the crystal's structure and ground state.", "The magnetic order is undecided, since the lowest states are too close to rank with confidence.", "The gap depends on the order: in r²SCAN and on the same k-points, another state, with a net moment of 1.0 μB per formula unit, has a gap that is 0.07 eV narrower.", "Without a U, the gap in r²SCAN of a compound with moments on an open d shell can be several times too narrow."]}, "run_times": {"this_property": ["r²SCAN single point with band energies, 7 runs (28 atoms, 64 k-points, spin-polarised): from 31 s (bands at 2 k-points) to 3.0 min (bands at 256 k-points) on 16 vCPUs, summing to 12 min.", "BoltzTraP2, band interpolation and Boltzmann transport (28 atoms, 8 bands, 624 irreducible k-points): 16 s on 4 vCPUs (AMD EPYC).", "Together these used 3.2 vCPU-hours."]}}